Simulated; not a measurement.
{"series": "the passivants of one N vacancy (at N262, a vacancy of N) in a stack of Si₃N₄ on the polar faces of Al₀.₂₅Ga₀.₇₅N, by the passivant", "what_changes": "the passivant", "about": "These values are gathered from the members' own records, and the series may have further members that aren't given here. A pair of members is compared in the methods that have both. The methods disagree on it if two put it in opposite orders, each by more than any stated margin, and it's otherwise too close to tell if one is within that margin. Signs are counted likewise. A percentage is null where the mean size is within the margin. Agreement between methods doesn't show that they're right.", "quantities": [{"quantity": "the binding energy against the free atoms or radicals, in eV, with the Fermi level at mid-gap in Al₀.₂₅Ga₀.₇₅N", "methods_and_checks": ["Plane-wave PAW DFT, with waves that fade out about a cutoff of 510 eV and end at 561, the one k-point (¼, ¼, ¼) and 0.01 eV of Gaussian smearing. The meta-GGA r²SCAN and the screened hybrid HSE06 each relaxed all the atoms, at a fixed lattice. The learned potential PET-MAD proposed the forms. Each defect is in its lowest held charge, and a group such as OH is whole unless a note says otherwise. A layer's band edges are calculated apart, in the same functional on a k-mesh, and lined up by the potential at its inner atoms. They are the bulk material's, and lack a thin layer's confinement, though a monolayer's are those of the lone sheet. A crystal's have r²SCAN's shift from spin–orbit coupling, which nothing else has, and a glass's lie in the tails of its bands. Against 10 measured activation energies of H₂'s reaction with dangling bonds and of the H's loss, with zero-point terms, HSE06 was 0.35 eV off on average (16% of their size). That missed our marks, but beat predicting no change between like cases. The others' mean misses were: HISS 0.36 eV (17%), r²SCAN 0.39 eV (18%). At the Si and Ge of a channel, its barriers counted from H₂ in the gas were on average 0.33 eV too low (21%), and its energies to free an H atom 0.48 eV too high (18%). Some of the measured barriers count from H₂ dissolved in the oxide, which could move that first error by 0.1 eV (6%) either way. Those are all in Si, SiGe, SiC or SiO₂, and no other material's, passivant's or step's energy was checked. r²SCAN's anharmonic X–H stretches were on average 2.6% from 12 measured ones, some of them on free surfaces. That failed our check, as it did no better between like cases than predicting no change. Against 10 measured levels of dangling bonds at Si and SiC under SiO₂, HSE06 was 0.58 eV off on average (28% of the gap). That failed our check, as it did no better between like cases than predicting no change. On Si its +1/0 levels were on average 0.31 eV too low (28%), and its 0/−1 levels 0.13 eV too high (12%). On SiC those of a C adatom over a second-layer C, which may not be the measured centre, were 2.01 eV too high (62%). On the hollow site, which was tried afterwards, its +1/0 level was 0.43 eV too low (13%), and its 0/−1 level 0.92 eV too high (28%). Against 46 measured levels of main-group defects in bulk crystals, placed in the middle of such stacks' channels, HSE06 gave a value for 43, and was 0.13 eV off on average (7% of the gap). That missed our marks, but beat predicting no change between like cases. Against 24 measured levels of transition metals placed likewise, HSE06 was 0.18 eV off on average (13% of the gap). That passed our check. Against 9 measured levels in insulators, which are less surely assigned, HSE06 gave a value for 7, and was 0.54 eV off on average (8% of the insulator's calculated gap), mostly too low. That missed our marks, but beat predicting no change between like cases. Against 36 measured valence offsets at insulators, HSE06 was 0.73 eV off on average (36% of their size), mostly too low. That missed our marks, but beat predicting no change between like cases. HSE06's isotropic hyperfine couplings were a median of 22% from 9 measured ones. That missed our marks, but beat predicting no change between like cases. For Si₃N₄ on the polar faces of Al₀.₂₅Ga₀.₇₅N, the HSE06 barrier for holes from Al₀.₂₅Ga₀.₇₅N into amorphous Si₃N₄, at its (0001) face, is 0.83 eV (19% of the latter layer's calculated gap) under one laboratory's measurement. For Si₃N₄ on the polar faces of Al₀.₂₅Ga₀.₇₅N, the HSE06 barrier for electrons from Al₀.₂₅Ga₀.₇₅N into amorphous Si₃N₄, at its (0001) face, is 0.70 eV (94%) over one laboratory's measurement. At the nitride's K centre (a dangling bond on Si with three N behind it), HSE06 had the neutral's spin on that Si, as measured, at 6 of 6 sites, and the measured negative U at 2 of 6 sites (with no value at 1). The mean of its two levels was 1.22 eV too low (27% of the gap). This is no independent check. "], "members": [{"member": "2 H", "note": "At mid-gap HSE06 has the charge +1 when bare, and +1 with the passivant. Bare: In HSE06 these atoms have left their sites in the clean stack, by up to 1.5 Å: in charge 0 and −1, Si225. The energies and levels of such a charge include that rearrangement. Bare: In charge −1 the atoms ended in different forms in HSE06 and r²SCAN, so part of their difference is one of structure. With the passivant: In HSE06 these atoms have left their sites in the clean stack, by up to 1.5 Å: in charge +1, Si225. The energies and levels of such a charge include that rearrangement. With the passivant: In charge +3 and −1 the atoms ended in different forms in HSE06 and r²SCAN, so part of their difference is one of structure.", "HSE06": 5.4, "r²SCAN": 5.41}, {"member": "F", "note": "At mid-gap HSE06 has the charge +1 when bare, and +2 with the passivant. Bare: In HSE06 these atoms have left their sites in the clean stack, by up to 1.5 Å: in charge 0 and −1, Si225. The energies and levels of such a charge include that rearrangement. Bare: In charge −1 the atoms ended in different forms in HSE06 and r²SCAN, so part of their difference is one of structure. ", "HSE06": 5.16, "r²SCAN": 5.23}, {"member": "H", "note": "At mid-gap HSE06 has the charge +1 when bare, and +2 with the passivant. In HSE06's charge +2 the passivant has left the vacancy's neighbours, and bonds only to N284. That charge's energies and levels are those of the open vacancy with the passivant beside it. This site's other passivants may count from the higher form, so their energies needn't compare with these. Bare: In HSE06 these atoms have left their sites in the clean stack, by up to 2.3 Å: in charge +1 and 0, Si213; in charge −1, Si225. The energies and levels of such a charge include that rearrangement. Bare: In charge +1, 0 and −1 the atoms ended in different forms in HSE06 and r²SCAN, so part of their difference is one of structure. Bare: In HSE06's charge +1 and 0 the stack has rebonded well beyond the defect, and an atom over 5 Å away has moved by over 1 Å. Its energy and levels include that rearrangement. Bare: In HSE06's charge +1 the defect's rebonding has left Si205 short of a bond, about 6 Å away and 4.5 Å into the amorphous Si₃N₄ from interface 1, the metal face, (0001), of Al₀.₂₅Ga₀.₇₅N under Si₃N₄. In HSE06's charge +1 the defect's rebonding has left Si213 short of a bond, about 6 Å away and 5.0 Å into the amorphous Si₃N₄ from interface 2, the N face, (000-1), of Al₀.₂₅Ga₀.₇₅N under Si₃N₄. A carrier on such an atom counts as staying at the defect, but the place given and the model of the images don't follow it there. With the passivant: In HSE06 these atoms have left their sites in the clean stack, by up to 2.3 Å: in charge +2, Si213. The energies and levels of such a charge include that rearrangement. With the passivant: In charge +2 the atoms ended in different forms in HSE06 and r²SCAN, so part of their difference is one of structure. With the passivant: In HSE06's charge +2 the defect's rebonding has left Si205 short of a bond, about 4 Å away and 4.5 Å into the amorphous Si₃N₄ from interface 1, the metal face, (0001), of Al₀.₂₅Ga₀.₇₅N under Si₃N₄. In HSE06's charge +2 the defect's rebonding has left Si213 short of a bond, about 4 Å away and 5.0 Å into the amorphous Si₃N₄ from interface 2, the N face, (000-1), of Al₀.₂₅Ga₀.₇₅N under Si₃N₄. A carrier on such an atom counts as staying at the defect, but the place given and the model of the images don't follow it there. ", "r²SCAN": 3.81}]}, {"quantity": "the energy that passivation takes up, in eV, with atoms exchanged with their elements and the Fermi level at mid-gap in Al₀.₂₅Ga₀.₇₅N", "methods_and_checks": ["Plane-wave PAW DFT, with waves that fade out about a cutoff of 510 eV and end at 561, the one k-point (¼, ¼, ¼) and 0.01 eV of Gaussian smearing. The meta-GGA r²SCAN and the screened hybrid HSE06 each relaxed all the atoms, at a fixed lattice. The learned potential PET-MAD proposed the forms. Each defect is in its lowest held charge, and a group such as OH is whole unless a note says otherwise. A layer's band edges are calculated apart, in the same functional on a k-mesh, and lined up by the potential at its inner atoms. They are the bulk material's, and lack a thin layer's confinement, though a monolayer's are those of the lone sheet. A crystal's have r²SCAN's shift from spin–orbit coupling, which nothing else has, and a glass's lie in the tails of its bands. Against 10 measured activation energies of H₂'s reaction with dangling bonds and of the H's loss, with zero-point terms, HSE06 was 0.35 eV off on average (16% of their size). That missed our marks, but beat predicting no change between like cases. The others' mean misses were: HISS 0.36 eV (17%), r²SCAN 0.39 eV (18%). At the Si and Ge of a channel, its barriers counted from H₂ in the gas were on average 0.33 eV too low (21%), and its energies to free an H atom 0.48 eV too high (18%). Some of the measured barriers count from H₂ dissolved in the oxide, which could move that first error by 0.1 eV (6%) either way. Those are all in Si, SiGe, SiC or SiO₂, and no other material's, passivant's or step's energy was checked. r²SCAN's anharmonic X–H stretches were on average 2.6% from 12 measured ones, some of them on free surfaces. That failed our check, as it did no better between like cases than predicting no change. Against 10 measured levels of dangling bonds at Si and SiC under SiO₂, HSE06 was 0.58 eV off on average (28% of the gap). That failed our check, as it did no better between like cases than predicting no change. On Si its +1/0 levels were on average 0.31 eV too low (28%), and its 0/−1 levels 0.13 eV too high (12%). On SiC those of a C adatom over a second-layer C, which may not be the measured centre, were 2.01 eV too high (62%). On the hollow site, which was tried afterwards, its +1/0 level was 0.43 eV too low (13%), and its 0/−1 level 0.92 eV too high (28%). Against 46 measured levels of main-group defects in bulk crystals, placed in the middle of such stacks' channels, HSE06 gave a value for 43, and was 0.13 eV off on average (7% of the gap). That missed our marks, but beat predicting no change between like cases. Against 24 measured levels of transition metals placed likewise, HSE06 was 0.18 eV off on average (13% of the gap). That passed our check. Against 9 measured levels in insulators, which are less surely assigned, HSE06 gave a value for 7, and was 0.54 eV off on average (8% of the insulator's calculated gap), mostly too low. That missed our marks, but beat predicting no change between like cases. Against 36 measured valence offsets at insulators, HSE06 was 0.73 eV off on average (36% of their size), mostly too low. That missed our marks, but beat predicting no change between like cases. HSE06's isotropic hyperfine couplings were a median of 22% from 9 measured ones. That missed our marks, but beat predicting no change between like cases. For Si₃N₄ on the polar faces of Al₀.₂₅Ga₀.₇₅N, the HSE06 barrier for holes from Al₀.₂₅Ga₀.₇₅N into amorphous Si₃N₄, at its (0001) face, is 0.83 eV (19% of the latter layer's calculated gap) under one laboratory's measurement. For Si₃N₄ on the polar faces of Al₀.₂₅Ga₀.₇₅N, the HSE06 barrier for electrons from Al₀.₂₅Ga₀.₇₅N into amorphous Si₃N₄, at its (0001) face, is 0.70 eV (94%) over one laboratory's measurement. At the nitride's K centre (a dangling bond on Si with three N behind it), HSE06 had the neutral's spin on that Si, as measured, at 6 of 6 sites, and the measured negative U at 2 of 6 sites (with no value at 1). The mean of its two levels was 1.22 eV too low (27% of the gap). This is no independent check. "], "members": [{"member": "2 H", "note": "At mid-gap HSE06 has the charge +1 when bare, and +1 with the passivant. Bare: In HSE06 these atoms have left their sites in the clean stack, by up to 1.5 Å: in charge 0 and −1, Si225. The energies and levels of such a charge include that rearrangement. Bare: In charge −1 the atoms ended in different forms in HSE06 and r²SCAN, so part of their difference is one of structure. With the passivant: In HSE06 these atoms have left their sites in the clean stack, by up to 1.5 Å: in charge +1, Si225. The energies and levels of such a charge include that rearrangement. With the passivant: In charge +3 and −1 the atoms ended in different forms in HSE06 and r²SCAN, so part of their difference is one of structure."}, {"member": "F", "note": "At mid-gap HSE06 has the charge +1 when bare, and +2 with the passivant. Bare: In HSE06 these atoms have left their sites in the clean stack, by up to 1.5 Å: in charge 0 and −1, Si225. The energies and levels of such a charge include that rearrangement. Bare: In charge −1 the atoms ended in different forms in HSE06 and r²SCAN, so part of their difference is one of structure. ", "r²SCAN": -4.38}, {"member": "H", "note": "At mid-gap HSE06 has the charge +1 when bare, and +2 with the passivant. In HSE06's charge +2 the passivant has left the vacancy's neighbours, and bonds only to N284. That charge's energies and levels are those of the open vacancy with the passivant beside it. This site's other passivants may count from the higher form, so their energies needn't compare with these. Bare: In HSE06 these atoms have left their sites in the clean stack, by up to 2.3 Å: in charge +1 and 0, Si213; in charge −1, Si225. The energies and levels of such a charge include that rearrangement. Bare: In charge +1, 0 and −1 the atoms ended in different forms in HSE06 and r²SCAN, so part of their difference is one of structure. Bare: In HSE06's charge +1 and 0 the stack has rebonded well beyond the defect, and an atom over 5 Å away has moved by over 1 Å. Its energy and levels include that rearrangement. Bare: In HSE06's charge +1 the defect's rebonding has left Si205 short of a bond, about 6 Å away and 4.5 Å into the amorphous Si₃N₄ from interface 1, the metal face, (0001), of Al₀.₂₅Ga₀.₇₅N under Si₃N₄. In HSE06's charge +1 the defect's rebonding has left Si213 short of a bond, about 6 Å away and 5.0 Å into the amorphous Si₃N₄ from interface 2, the N face, (000-1), of Al₀.₂₅Ga₀.₇₅N under Si₃N₄. A carrier on such an atom counts as staying at the defect, but the place given and the model of the images don't follow it there. With the passivant: In HSE06 these atoms have left their sites in the clean stack, by up to 2.3 Å: in charge +2, Si213. The energies and levels of such a charge include that rearrangement. With the passivant: In charge +2 the atoms ended in different forms in HSE06 and r²SCAN, so part of their difference is one of structure. With the passivant: In HSE06's charge +2 the defect's rebonding has left Si205 short of a bond, about 4 Å away and 4.5 Å into the amorphous Si₃N₄ from interface 1, the metal face, (0001), of Al₀.₂₅Ga₀.₇₅N under Si₃N₄. In HSE06's charge +2 the defect's rebonding has left Si213 short of a bond, about 4 Å away and 5.0 Å into the amorphous Si₃N₄ from interface 2, the N face, (000-1), of Al₀.₂₅Ga₀.₇₅N under Si₃N₄. A carrier on such an atom counts as staying at the defect, but the place given and the model of the images don't follow it there. ", "r²SCAN": -1.47}]}, {"quantity": "the level +2/+1 with the passivant, in eV over the valence edge of Al₀.₂₅Ga₀.₇₅N"}, {"quantity": "the level +1/0 with the passivant, in eV over the valence edge of Al₀.₂₅Ga₀.₇₅N"}, {"quantity": "the level +2/0 with the passivant, in eV over the valence edge of Al₀.₂₅Ga₀.₇₅N"}]}